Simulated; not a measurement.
{"formula": "Mg3In2Cl8", "space_group": "C2/m", "property": "band gap", "method": {"name": "HSE06, without phonons or spin–orbit coupling, but for the values that name the coupling", "program": "dft"}, "notes": ["HSE06's band edges were sought on its k-mesh, at points where the ground state's bands lie at or near their edges, and where its own levels pointed to a narrower gap. So a place that symmetry doesn't fix is usually taken from those bands, and is only rough.", "Coordinates of k are in the reciprocal axes of the conventional cell."], "values": {"band_gap_eV": 4.35, "gap_type": "indirect", "valence_top_at": "zone-boundary point k = (1, 0, 0)", "conduction_bottom_at": "near k = (0.83, 0.36, −0.44)", "least_direct_gap_eV": 4.56, "least_direct_gap_at": "near k = (0.78, 0.43, −0.37)", "band_gap_with_spin_orbit_eV": 4.33}, "structure": {"cell": {"a": 15.491, "b": 7.372, "c": 6.389, "beta": 106.87}, "sites": [["Mg", "2a", 0, 0, 0], ["Mg", "4h", 0, 0.2567, 0.5], ["In", "4i", 0.2787, 0, 0.8439], ["Cl", "4i", 0.0927, 0, 0.3962], ["Cl", "4i", 0.399, 0, 0.5586], ["Cl", "8j", 0.0915, 0.2362, 0.8895]], "relaxed_in": "r²SCAN+rVV10", "starting_structure": "a calculated one from the Alexandria database"}, "ground_state": {"method": "r²SCAN+rVV10", "program": "dft", "energy_above_hull_meV_per_atom": 38, "band_gap_eV": 3.71, "magnetic_order": "none"}, "notes_on_the_results": {"notes": ["The gap with spin–orbit coupling is HSE06's, less the 0.02 eV that the coupling takes from the gap in r²SCAN on this structure."], "on_the_method": {"known_error": "In our tests on ten ionic halides to which it gave 4 to 6 eV, HSE06 was 1.1 to 2.6 eV narrower than the measured band gap."}}, "run_times": {"this_property": ["HSE06 single point with band energies (13 atoms, 16 k-points, bands at 7 k-points): 22 s on 16 vCPUs (Intel Xeon).", "r²SCAN single point, 2 runs (13 atoms): 13 s (30 k-points) and 18 s (120 k-points) on 4 vCPUs (Intel Xeon).", "r²SCAN single point with band energies, 3 runs (13 atoms, 30 k-points): from 7 s (bands at 62 k-points) to 20 s (bands at 43 k-points) on 16 vCPUs (Intel Xeon), summing to 38 s.", "r²SCAN single point with band energies (13 atoms, 30 k-points, bands at 15 k-points): 10 s on 4 vCPUs (Intel Xeon).", "r²SCAN+SOC single point with band energies (13 atoms, 30 k-points, with a search for the band edges over many further k-points): 23 s on 16 vCPUs (Intel Xeon).", "Together these used 25 vCPU-minutes.", "Of these, the runs added for a study of the band edges with spin–orbit coupling (methods run: r²SCAN, r²SCAN+SOC) used 19 vCPU-minutes.", "A calculation may also rest on runs that weren't added for it."]}}